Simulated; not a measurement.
{"material": "Cd₀.₂₅Zn₀.₇₅O/Cd₀.₀₆₂₅Zn₀.₉₃₇₅O on In₀.₃₁₂₅Ga₀.₆₈₇₅N(0001)", "family": "junctions of wurtzite nitrides and oxides", "design": {"substrate": "In0.3125Ga0.6875N", "face": "0001", "first": "Cd0.25Zn0.75O", "second": "Cd0.0625Zn0.9375O"}, "junction": "Cd₀.₂₅Zn₀.₇₅O/Cd₀.₀₆₂₅Zn₀.₉₃₇₅O on In₀.₃₁₂₅Ga₀.₆₈₇₅N(0001)", "substrate": "In0.3125Ga0.6875N", "face": "0001", "method": "VASP. Each layer is strained to the substrate's lattice and relaxed in r²SCAN+rVV10. Its band edges are HSE06's, plus the shift that spin–orbit coupling gives the valence edge in r²SCAN. A superlattice of the two, relaxed in r²SCAN, lines them up. An alloy's conduction edge is the centre of its lowest unfolded valley.", "check_against_measurements": {"summary": "Against ten measured wurtzite junctions, all with GaN or ZnO as one side, changes in the barrier for holes were worse than predicting none. That comes from ScAlN on GaN, which missed a second-hand value (Jin et al., 2020, as quoted by Lonergan et al., 2026) by 0.79 eV. Our DFT code gives the same barrier within 0.01, and the cause is unchecked. Scandium was left out of these rules after that was seen. The other nine missed by 0.07 on average, where their measured barriers average only 0.11 and none is over 0.25, so they miss the bar too. Of four barriers for electrons, two came out at about half the measured value, and one at over twice it. Larger barriers are unchecked, and the gaps weren't scored.", "properties": {"barrier for electrons": {"bar": "missed, with only four measured junctions against the six needed, which were 0.18 eV off on barriers that average 0.33", "least_change_taken_as_resolved": "0.35 eV"}, "barrier for holes": {"bar": "missed, with an error in a change of 0.25 eV, or 0.09 without one junction with scandium, where predicting no change has 0.17 and the bar is half of that", "least_change_taken_as_resolved": "0.35 eV"}}, "failed": {"barrier for holes, counting one junction with scandium, which was then left out of the family": "an error in a change of 0.25 eV, against a bar of 0.09 and 0.17 for predicting no change"}}, "limits": "The atoms are at rest and the interfaces abrupt. Each layer is taken as coherent and uniform, whether or not it could be grown so. This method's gaps are mostly too small, by up to about 0.3 eV in cubic III–V compounds, 0.5 in cubic II–VI ones and 0.9 in ZnO, so it can close a narrow gap that is really open. On this polar face the layers' polarisation gives them fields. The barriers are the steps at the interfaces, without those. An alloy's small cell can split its top valence bands without any strain, which lifts its valence edge. The small cell also mixes the valleys, so the conduction edge can lie 0.3 eV above the cell's lowest level, and is then uncertain by about 0.1. The line-up is the mean over two cuts of the alloy's cell, of which the first is shown.", "definition": "A barrier is the step in energy that a carrier meets in passing from the first layer into the second, as the mean of the superlattice's two interfaces. For electrons it is the second layer's conduction edge less the first's, and for holes the first layer's valence edge less the second's.", "barriers_eV": {"HSE06": {"electrons": 0.359, "holes": 0.058}, "HSE06 with spin–orbit coupling": {"electrons": 0.359, "holes": 0.047}}, "alignment_as_calculated": "of type I, with both carriers in the first layer, though its smaller barrier is near enough to zero for the method's error to change the type", "fields_along_0001_in_the_superlattices_layers_MV_per_cm": [-3.1, 3.2], "first_layer": {"material": "Cd0.25Zn0.75O", "cell": "one special quasirandom structure of 32 atoms", "unstrained_a_by_Vegards_law_A": 3.32, "mean_strain_in_plane_percent": -0.75, "strain_along_growth_axis_percent": 0.6, "mean_tensile_stress_in_plane_GPa": -1.2, "mean_bond_lengths_A": {"Cd–O": 2.165, "Zn–O": 1.979}, "band_gap_eV": {"HSE06": 1.906, "HSE06 with spin–orbit coupling": 1.896}, "HSE06_valleys_above_conduction_edge_eV": {"Γ": [0.0], "U": [4.73, 4.76, 4.77], "M": [5.09, 5.08, 5.06], "K": [6.41]}, "r2SCAN_splitting_of_top_two_valence_bands_by_strain_and_the_cells_low_symmetry_eV": 0.036, "structure_before_relaxing": {"cell_A": [[6.59, 0.0, 0.0], [-3.295, 5.707, 0.0], [0.0, 0.0, 10.787]], "symbols": ["Cd", "O", "Zn", "O", "Zn", "O", "Zn", "O", "Zn", "O", "Cd", "O", "Zn", "O", "Zn", "O", "Zn", "O", "Zn", "O", "Cd", "O", "Zn", "O", "Zn", "O", "Zn", "O", "Cd", "O", "Zn", "O"], "positions_A": [[-0.0, 1.902, 1.348], [-0.0, 1.902, 3.371], [1.648, 0.951, 4.045], [1.648, 0.951, 0.674], [-0.0, 1.902, 6.742], [-0.0, 1.902, 8.764], [1.648, 0.951, 9.438], [1.648, 0.951, 6.068], [-1.648, 4.756, 1.348], [-1.648, 4.756, 3.371], [-0.0, 3.805, 4.045], [-0.0, 3.805, 0.674], [-1.648, 4.756, 6.742], [-1.648, 4.756, 8.764], [-0.0, 3.805, 9.438], [-0.0, 3.805, 6.068], [3.295, 1.902, 1.348], [3.295, 1.902, 3.371], [4.942, 0.951, 4.045], [4.942, 0.951, 0.674], [3.295, 1.902, 6.742], [3.295, 1.902, 8.764], [4.942, 0.951, 9.438], [4.942, 0.951, 6.068], [1.648, 4.756, 1.348], [1.648, 4.756, 3.371], [3.295, 3.805, 4.045], [3.295, 3.805, 0.674], [1.648, 4.756, 6.742], [1.648, 4.756, 8.764], [3.295, 3.805, 9.438], [3.295, 3.805, 6.068]]}, "structure_after_relaxing": {"cell_A": [[6.59, 0.0, 0.0], [-3.295, 5.707, 0.0], [0.0, 0.0, 10.802]], "symbols": ["Cd", "O", "Zn", "O", "Zn", "O", "Zn", "O", "Zn", "O", "Cd", "O", "Zn", "O", "Zn", "O", "Zn", "O", "Zn", "O", "Cd", "O", "Zn", "O", "Zn", "O", "Zn", "O", "Cd", "O", "Zn", "O"], "positions_A": [[0.017, 1.916, 1.338], [0.022, 1.816, 3.49], [1.65, 0.925, 4.06], [1.763, 0.89, 0.585], [0.004, 1.845, 6.795], [-0.02, 1.871, 8.813], [1.641, 0.932, 9.437], [1.551, 0.869, 6.05], [-1.652, 4.773, 1.286], [-1.73, 4.844, 3.241], [-0.015, 3.869, 4.154], [-0.022, 3.94, 0.579], [-1.681, 4.758, 6.799], [-1.702, 4.746, 8.788], [-0.047, 3.798, 9.409], [-0.087, 3.737, 6.33], [3.273, 1.884, 1.356], [3.276, 1.883, 3.364], [4.94, 0.946, 3.975], [4.821, 0.908, 0.657], [3.308, 1.93, 6.752], [3.289, 1.919, 8.933], [4.923, 0.956, 9.508], [5.064, 0.999, 5.931], [1.633, 4.757, 1.275], [1.73, 4.819, 3.253], [3.308, 3.819, 3.877], [3.294, 3.785, 0.739], [1.753, 4.757, 6.841], [1.657, 4.744, 9.01], [3.306, 3.798, 9.567], [3.454, 3.88, 5.835]]}}, "second_layer": {"material": "Cd0.0625Zn0.9375O", "cell": "one special quasirandom structure of 32 atoms", "unstrained_a_by_Vegards_law_A": 3.251, "mean_strain_in_plane_percent": 1.35, "strain_along_growth_axis_percent": -1.69, "mean_tensile_stress_in_plane_GPa": 2.5, "mean_bond_lengths_A": {"Cd–O": 2.163, "Zn–O": 1.982}, "band_gap_eV": {"HSE06": 2.323, "HSE06 with spin–orbit coupling": 2.302}, "HSE06_valleys_above_conduction_edge_eV": {"Γ": [0.0], "U": [4.81, 4.81, 4.81], "M": [5.19, 5.19, 5.19], "K": [6.92]}, "r2SCAN_splitting_of_top_two_valence_bands_by_strain_and_the_cells_low_symmetry_eV": 0.038, "structure_before_relaxing": {"cell_A": [[6.59, 0.0, 0.0], [-3.295, 5.707, 0.0], [0.0, 0.0, 10.422]], "symbols": ["Cd", "O", "Zn", "O", "Zn", "O", "Zn", "O", "Zn", "O", "Zn", "O", "Zn", "O", "Zn", "O", "Zn", "O", "Zn", "O", "Zn", "O", "Zn", "O", "Zn", "O", "Zn", "O", "Zn", "O", "Zn", "O"], "positions_A": [[-0.0, 1.902, 1.303], [-0.0, 1.902, 3.257], [1.648, 0.951, 3.908], [1.648, 0.951, 0.651], [-0.0, 1.902, 6.514], [-0.0, 1.902, 8.468], [1.648, 0.951, 9.119], [1.648, 0.951, 5.862], [-1.648, 4.756, 1.303], [-1.648, 4.756, 3.257], [-0.0, 3.805, 3.908], [-0.0, 3.805, 0.651], [-1.648, 4.756, 6.514], [-1.648, 4.756, 8.468], [-0.0, 3.805, 9.119], [-0.0, 3.805, 5.862], [3.295, 1.902, 1.303], [3.295, 1.902, 3.257], [4.942, 0.951, 3.908], [4.942, 0.951, 0.651], [3.295, 1.902, 6.514], [3.295, 1.902, 8.468], [4.942, 0.951, 9.119], [4.942, 0.951, 5.862], [1.648, 4.756, 1.303], [1.648, 4.756, 3.257], [3.295, 3.805, 3.908], [3.295, 3.805, 0.651], [1.648, 4.756, 6.514], [1.648, 4.756, 8.468], [3.295, 3.805, 9.119], [3.295, 3.805, 5.862]]}, "structure_after_relaxing": {"cell_A": [[6.59, 0.0, 0.0], [-3.295, 5.707, 0.0], [0.0, 0.0, 10.329]], "symbols": ["Cd", "O", "Zn", "O", "Zn", "O", "Zn", "O", "Zn", "O", "Zn", "O", "Zn", "O", "Zn", "O", "Zn", "O", "Zn", "O", "Zn", "O", "Zn", "O", "Zn", "O", "Zn", "O", "Zn", "O", "Zn", "O"], "positions_A": [[0.0, 1.902, 1.284], [0.0, 1.902, 3.477], [1.673, 0.936, 3.894], [1.766, 0.883, 0.593], [0.0, 1.902, 6.416], [0.0, 1.902, 8.421], [1.662, 0.943, 8.952], [1.658, 0.945, 5.877], [-1.644, 4.758, 1.258], [-1.643, 4.759, 3.257], [-0.0, 3.835, 3.894], [-0.0, 3.942, 0.593], [-1.663, 4.747, 6.426], [-1.667, 4.745, 8.402], [-0.0, 3.822, 8.952], [-0.0, 3.817, 5.877], [3.295, 1.899, 1.258], [3.295, 1.897, 3.257], [4.917, 0.936, 3.894], [4.824, 0.883, 0.593], [3.295, 1.92, 6.426], [3.295, 1.924, 8.402], [4.928, 0.943, 8.952], [4.932, 0.945, 5.877], [1.644, 4.758, 1.258], [1.643, 4.759, 3.257], [3.295, 3.805, 3.824], [3.295, 3.805, 0.696], [1.663, 4.747, 6.426], [1.667, 4.745, 8.402], [3.295, 3.805, 9.025], [3.295, 3.805, 5.809]]}}, "superlattice_before_relaxing": {"cell_A": [[6.59, 0.0, 0.0], [-3.295, 5.707, 0.0], [0.0, 0.0, 31.696]], "symbols": ["Cd", "O", "Zn", "O", "Zn", "O", "Zn", "O", "Zn", "O", "Cd", "O", "Zn", "O", "Zn", "O", "Zn", "O", "Zn", "O", "Cd", "O", "Zn", "O", "Zn", "O", "Zn", "O", "Cd", "O", "Zn", "O", "Cd", "O", "Zn", "O", "Zn", "O", "Cd", "O", "Zn", "O", "Zn", "O", "Zn", "O", "Zn", "O", "Cd", "O", "Zn", "O", "Zn", "O", "Zn", "O", "Zn", "O", "Zn", "O", "Zn", "O", "Zn", "O", "Zn", "O", "Zn", "O", "Zn", "O", "Zn", "O", "Zn", "O", "Zn", "O", "Zn", "O", "Zn", "O", "Cd", "O", "Zn", "O", "Zn", "O", "Zn", "O", "Zn", "O", "Zn", "O", "Zn", "O", "Zn", "O"], "positions_A": [[0.017, 1.916, 1.338], [0.022, 1.816, 3.49], [1.65, 0.925, 4.06], [1.763, 0.89, 0.585], [0.004, 1.845, 6.795], [-0.02, 1.871, 8.813], [1.641, 0.932, 9.437], [1.551, 0.869, 6.05], [-1.652, 4.773, 1.286], [-1.73, 4.844, 3.241], [-0.015, 3.869, 4.154], [-0.022, 3.94, 0.579], [-1.681, 4.758, 6.799], [-1.702, 4.746, 8.788], [-0.047, 3.798, 9.409], [-0.087, 3.737, 6.33], [3.273, 1.884, 1.356], [3.276, 1.883, 3.364], [4.94, 0.946, 3.975], [4.821, 0.908, 0.657], [3.308, 1.93, 6.752], [3.289, 1.919, 8.933], [4.923, 0.956, 9.508], [5.064, 0.999, 5.931], [1.633, 4.757, 1.275], [1.73, 4.819, 3.253], [3.308, 3.819, 3.877], [3.294, 3.785, 0.739], [1.753, 4.757, 6.841], [1.657, 4.744, 9.01], [3.306, 3.798, 9.567], [3.454, 3.88, 5.835], [0.017, 1.916, 12.14], [0.022, 1.816, 14.292], [1.65, 0.925, 14.862], [1.763, 0.89, 11.387], [-1.652, 4.773, 12.088], [-1.73, 4.844, 14.043], [-0.015, 3.869, 14.956], [-0.022, 3.94, 11.381], [3.273, 1.884, 12.158], [3.276, 1.883, 14.166], [4.94, 0.946, 14.777], [4.821, 0.908, 11.459], [1.633, 4.757, 12.077], [1.73, 4.819, 14.055], [3.308, 3.819, 14.679], [3.294, 3.785, 11.541], [0.0, 1.902, 17.486], [-0.0, 1.902, 19.68], [1.673, 0.936, 20.097], [1.766, 0.883, 16.796], [0.0, 1.902, 22.619], [0.0, 1.902, 24.624], [1.662, 0.943, 25.155], [1.658, 0.945, 22.08], [-1.644, 4.758, 17.461], [-1.643, 4.759, 19.46], [-0.0, 3.835, 20.097], [-0.0, 3.942, 16.796], [-1.663, 4.747, 22.629], [-1.667, 4.745, 24.605], [-0.0, 3.822, 25.155], [-0.0, 3.817, 22.08], [3.295, 1.899, 17.461], [3.295, 1.897, 19.46], [4.917, 0.936, 20.097], [4.824, 0.883, 16.796], [3.295, 1.92, 22.629], [3.295, 1.924, 24.605], [4.928, 0.943, 25.155], [4.932, 0.945, 22.08], [1.644, 4.758, 17.461], [1.643, 4.759, 19.46], [3.295, 3.805, 20.027], [3.295, 3.805, 16.899], [1.663, 4.747, 22.629], [1.667, 4.745, 24.605], [3.295, 3.805, 25.228], [3.295, 3.805, 22.012], [0.0, 1.902, 27.815], [-0.0, 1.902, 30.009], [1.673, 0.936, 30.426], [1.766, 0.883, 27.125], [-1.644, 4.758, 27.789], [-1.643, 4.759, 29.788], [-0.0, 3.835, 30.426], [-0.0, 3.942, 27.125], [3.295, 1.899, 27.789], [3.295, 1.897, 29.788], [4.917, 0.936, 30.426], [4.824, 0.883, 27.125], [1.644, 4.758, 27.789], [1.643, 4.759, 29.788], [3.295, 3.805, 30.355], [3.295, 3.805, 27.227]]}, "superlattice_after_relaxing": {"cell_A": [[6.59, 0.0, 0.0], [-3.295, 5.707, 0.0], [0.0, 0.0, 31.696]], "symbols": ["Cd", "O", "Zn", "O", "Zn", "O", "Zn", "O", "Zn", "O", "Cd", "O", "Zn", "O", "Zn", "O", "Zn", "O", "Zn", "O", "Cd", "O", "Zn", "O", "Zn", "O", "Zn", "O", "Cd", "O", "Zn", "O", "Cd", "O", "Zn", "O", "Zn", "O", "Cd", "O", "Zn", "O", "Zn", "O", "Zn", "O", "Zn", "O", "Cd", "O", "Zn", "O", "Zn", "O", "Zn", "O", "Zn", "O", "Zn", "O", "Zn", "O", "Zn", "O", "Zn", "O", "Zn", "O", "Zn", "O", "Zn", "O", "Zn", "O", "Zn", "O", "Zn", "O", "Zn", "O", "Cd", "O", "Zn", "O", "Zn", "O", "Zn", "O", "Zn", "O", "Zn", "O", "Zn", "O", "Zn", "O"], "positions_A": [[0.023, 1.923, 1.283], [0.03, 1.823, 3.46], [1.649, 0.942, 4.054], [1.812, 0.906, 0.651], [0.015, 1.856, 6.789], [-0.016, 1.866, 8.817], [1.633, 0.919, 9.441], [1.552, 0.87, 6.052], [-1.655, 4.788, 1.309], [-1.733, 4.852, 3.27], [-0.011, 3.865, 4.133], [0.017, 3.995, 0.687], [-1.658, 4.764, 6.797], [-1.693, 4.737, 8.795], [-0.046, 3.783, 9.419], [-0.075, 3.741, 6.321], [3.297, 1.923, 1.399], [3.29, 1.901, 3.404], [4.96, 0.966, 3.98], [4.807, 0.906, 0.689], [3.31, 1.915, 6.754], [3.283, 1.9, 8.942], [4.931, 0.953, 9.497], [5.077, 1.01, 5.942], [1.679, 4.782, 1.345], [1.757, 4.828, 3.314], [3.325, 3.826, 3.924], [3.303, 3.805, 0.718], [1.752, 4.767, 6.837], [1.645, 4.739, 9.015], [3.302, 3.788, 9.525], [3.463, 3.877, 5.881], [0.004, 1.889, 12.192], [-0.016, 1.78, 14.373], [1.69, 0.918, 14.771], [1.743, 0.878, 11.402], [-1.677, 4.747, 12.064], [-1.79, 4.818, 14.031], [-0.011, 3.894, 14.833], [-0.03, 3.909, 11.409], [3.271, 1.891, 12.104], [3.277, 1.913, 14.11], [4.869, 0.91, 14.758], [4.823, 0.903, 11.451], [1.64, 4.747, 12.034], [1.762, 4.81, 14.012], [3.28, 3.805, 14.757], [3.286, 3.777, 11.496], [-0.016, 1.788, 17.43], [-0.005, 1.902, 19.627], [1.666, 0.957, 20.091], [1.79, 0.832, 16.736], [-0.001, 1.911, 22.62], [0.0, 1.907, 24.616], [1.656, 0.946, 25.172], [1.656, 0.953, 22.064], [-1.69, 4.738, 17.487], [-1.67, 4.774, 19.467], [-0.006, 3.834, 20.048], [-0.01, 3.895, 17.003], [-1.652, 4.753, 22.627], [-1.659, 4.751, 24.597], [0.0, 3.821, 25.174], [-0.002, 3.817, 22.038], [3.286, 1.891, 17.427], [3.291, 1.909, 19.419], [4.914, 0.956, 20.092], [4.775, 0.826, 16.727], [3.293, 1.916, 22.64], [3.294, 1.919, 24.607], [4.934, 0.946, 25.169], [4.931, 0.953, 22.065], [1.67, 4.735, 17.488], [1.659, 4.773, 19.468], [3.291, 3.802, 20.056], [3.285, 3.788, 16.777], [1.649, 4.752, 22.626], [1.658, 4.75, 24.596], [3.295, 3.809, 25.213], [3.294, 3.805, 22.026], [-0.003, 1.908, 27.873], [-0.0, 1.924, 30.067], [1.705, 0.945, 30.398], [1.754, 0.893, 27.134], [-1.652, 4.757, 27.787], [-1.658, 4.763, 29.775], [0.004, 3.886, 30.424], [0.001, 3.937, 27.135], [3.297, 1.912, 27.777], [3.303, 1.932, 29.759], [4.889, 0.943, 30.432], [4.835, 0.892, 27.129], [1.653, 4.76, 27.789], [1.664, 4.769, 29.778], [3.296, 3.811, 30.416], [3.295, 3.812, 27.197]]}, "run_times": ["r²SCAN+rVV10 relaxation of a strained layer in VASP, 2 runs (32 atoms): 2,634 to 2,640 s each on 16 vCPUs (AMD EPYC).", "r²SCAN and HSE06 levels of a strained layer in VASP, 2 runs (32 atoms): 2,905 to 4,259 s each on 16 vCPUs (AMD EPYC, Intel Xeon).", "r²SCAN levels of a strained layer, without and with spin–orbit coupling, in VASP, 2 runs (32 atoms): 809 to 1,092 s each on 16 vCPUs (AMD EPYC).", "r²SCAN relaxation of the superlattice in VASP, 2 runs (96 atoms): 3,203 to 4,373 s each on 60 vCPUs (AMD EPYC, Intel Xeon)."]}